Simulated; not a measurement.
{"step": "Ta(HBr)(NH2)Br2* → Ta(NH2)Br2* + HBr*", "face": "ε-TaN(10-11)", "about": "Part of a network of reactions for the thermal atomic layer deposition of TaN on itself. The slab was cut from the crystal at rev-vdW-DF2's lattice (a = 5.210, c = 2.913 Å), and is 9.2 Å thick, with its lowest 58% of atoms held and N outermost. In rev-vdW-DF2 it had the lowest surface energy of 12 endings with the film's own formula, of 4 low-index faces that aren't polar, each in its smallest cell. In rev-vdW-DF2's tests of this slab with Cl, CO and an adatom, a finer k-mesh than the energies' moved an energy of adsorption by up to 0.02 eV (0.7%), a wider cell (where the site was the same) by 0.006 eV (0.3%), and more held layers by 0.03 eV (1.1%), where the percentages are of those energies' mean size. Vibrations are taken on a rigid slab, so by the reduced mass the stretch of a bond to one of its N, other than H's, can be a quarter or more too low. The film is taken to be this form of the crystal, though it may grow in another, or be amorphous.", "method": "Plane-wave PAW DFT in our DFT code. rev-vdW-DF2 made the structures and vibrations, from starts that learned potentials proposed, and r²SCAN+rVV10, optB88-vdW and RPBE are single points on those structures. optB88-vdW is close kin to rev-vdW-DF2, so their agreement shows little, and RPBE has no dispersion, so it binds large fragments too weakly. A star marks what is adsorbed. Each fragment is alone in its cell on a clean face, where a film that grows is crowded and rough. Energies are electronic, with no zero-point energy unless they say so. The slab is Ta48N48, with its lowest 56 atoms held, in a cell of 1.12 nm² by 25 Å, with a dipole correction. Its k-mesh is 2×2 shifted for structures and 3×3 shifted for energies, which are extrapolated from a Gaussian smearing of 0.2 eV. Each energy had a search for lower electronic states. rev-vdW-DF2's also tested for a magnet, and the other methods have spin only where it found one. Wavenumbers are with the slab held still, so by the reduced mass the stretch of a bond to one of its atoms is too low, by up to about half where that atom is much the lighter. Reactants and products are each at their lowest found, and apart, from runs that aren't among those timed here. Atoms count as bonded within 1.22 times the sum of their covalent radii plus 0.1 Å, and hollows of different stacking aren't told apart.", "search": "The learned potential PET-MAD began 18 scans and 40 guesses with the bonds half made, and refined the lowest, which it also tried at 24 other places. Another learned potential climbed from 32 copies of the lowest tops. DFT tried 3 of the lowest paths, and a lower one may exist. Moves between sites and conformers are taken to be faster than the step. One calculator jumped between all these structures, which is the likely cause of any warning on its trajectory's energy.", "known_errors": ["Against 15 barriers of small molecules on Ru, Rh, Ir and NiAl, derived from measurements (three are those of functionals that match molecular beams, one of them RPBE), the mean absolute error was 0.41 eV (46% of the mean size) in rev-vdW-DF2, 0.50 (55%) in r²SCAN+rVV10, 0.35 (39%) in optB88-vdW and 0.16 (18%) in RPBE. On average rev-vdW-DF2 put the 7 from the gas 0.56 eV (77%) too low, the 5 splittings on the surface 0.29 eV (31%) too low and the 3 recombinations 0.28 eV (22%) too high. In rev-vdW-DF2, 29 differences between them of over 0.2 eV (0.87 on average) were 58% off, and 86% had the right sign. So rev-vdW-DF2 missed our pass mark (0.2 eV and 25%, with differences under 50% off and 85% right in sign). RPBE met it. Trends between faces are barely tested. No measured case had a halogen, a precursor or a large ligand, or was on Mo or a silicide.", "In all 26 whole reactions that were checked against tabulated enthalpies (of metal halides, carbonyls and RuO₄), all four methods put the way from the gaseous precursor to the film too far uphill, by a mean 1.6 to 1.9 eV a molecule (47% to 57% of the mean size). Their spread doesn't show this error, and how it's shared among the steps is unknown.", "A random 162 steps were searched again on PET-MAD alone, about three times as hard and from another seed. In rev-vdW-DF2 its top was over 0.1 eV lower (about 14% of a typical barrier) in 24, and that much higher in 11. Only 10 of the lower ones were converged saddles that lead to the products, and those were at most 0.5 eV lower.", "As a test of the program alone, VASP made r²SCAN+rVV10 single points on the same structures for 1099 steps of smaller fragments without spin. Its barriers differed from our DFT code's by a mean 0.004 eV (0.6% of their mean size), and by at most 0.03."], "outcome": "On the lowest proposed path DFT couldn't converge this step's saddle, so the barrier is only an estimate, which may be too high or too low. The top is no stationary point: DFT relaxed it with its reacting coordinates held where PET-MAD's path was highest, and with springs on any other bond within the adsorbate that was about to part. ", "reaction_energy_eV": {"rev-vdW-DF2": -0.49, "r²SCAN+rVV10": -0.58, "optB88-vdW": -0.52, "RPBE": -0.5, "range": "0.09 eV, 17% of their mean size (0.09 eV without RPBE)", "signs": "agree"}, "in_rev-vdW-DF2": {"apart": {"Ta(HBr)(NH2)Br2*": "Ta to 1 N and 4 Ta; Br to 1 Ta (×2); N to 1 Ta", "Ta(NH2)Br2*": "Ta to 1 N and 3 Ta; Br to 1 Ta; N to 1 Ta", "HBr*": "Br to 1 Ta"}, "at_the_top": {"bonds_to_the_slab_Å": {"Ta1–N(s)": [1.99, 2.15], "Ta1–Ta(s)": [2.78, 3.17, 3.25, 3.35], "Br5–Ta(s)": [2.69], "N6–Ta(s)": [2.15]}, "own_bonds_Å": {"Br2–H3": 1.46, "Ta1–Br4": 2.57, "Ta1–Br5": 3.14, "Ta1–N6": 2.18, "N6–H7": 1.02, "N6–H8": 1.03}, "bader_charge_e": -0.06, "bader_charges_e": {"Ta1": 1.69, "Br2": -0.18, "H3": 0.17, "Br4": -0.59, "Br5": -0.6, "N6": -1.29, "H7": 0.38, "H8": 0.37}, "work_function_eV": {"clean": 4.28, "with_it": 4.52}, "d_band_centre_of_the_bonded_atoms_when_clean_eV": 0.92, "largest_move_of_a_slab_atom_Å": 0.2, "wavenumbers_cm-1": "34i 25i 16 36 45 52 62 77 118 152 162 164 186 246 323 442 495 605 732 786 1496 2258 3320 3411", "structure_Å": "Ta1 0.00 0.00 1.08; Br2 0.15 2.67 3.16; H3 0.05 1.43 3.91; Br4 -0.29 -1.00 3.43; Br5 -2.93 1.00 1.61; N6 2.11 0.25 1.58; H7 2.41 -0.47 2.24; H8 2.38 1.16 1.97; Ta(s) -1.33 0.05 -1.35; Ta(s) 0.59 -2.56 -0.84; Ta(s) 0.60 2.63 -0.90; N(s) 0.69 0.59 -0.87; Ta(s) 2.78 -0.02 -0.44; N(s) -0.96 -1.47 0.15; Ta(s) -2.49 2.60 -0.49"}}, "notes": ["In rev-vdW-DF2, r²SCAN+rVV10, optB88-vdW, RPBE the top lies below the reactants or the products, so the barrier is only the rise to the higher of those."], "run_times": ["a search for a fragment's poses with the learned potential PET-MAD (104 atoms): 951 s on 16 vCPUs (Intel Xeon).", "a search for a step's saddles with the learned potential PET-MAD (104 atoms): 1,654 s on 16 vCPUs (AMD EPYC).", "rev-vdW-DF2 search for a saddle and its ends in our DFT code, with the learned potential PET-MAD choosing the steps, 2 runs (104 atoms): 605 to 3,262 s each on 16 vCPUs (AMD EPYC, Intel Xeon).", "rev-vdW-DF2 relaxation of a slab in our DFT code (96 atoms): 72 s on 16 vCPUs (AMD EPYC).", "rev-vdW-DF2 single point on a slab in our DFT code, with a search for lower electronic states, 3 runs (96 to 104 atoms): 51 to 1,028 s each on 16 vCPUs (AMD EPYC, Intel Xeon).", "r²SCAN+rVV10 single point on a slab in our DFT code, with a search for lower electronic states, 2 runs (96 to 104 atoms): 263 to 514 s each on 16 vCPUs (AMD EPYC, Intel Xeon).", "optB88-vdW single point on a slab in our DFT code, with a search for lower electronic states, 2 runs (96 to 104 atoms): 78 to 104 s each on 16 vCPUs (AMD EPYC).", "RPBE single point on a slab in our DFT code, with a search for lower electronic states, 2 runs (96 to 104 atoms): 103 to 153 s each on 16 vCPUs (AMD EPYC, Intel Xeon).", "searches for saddles and their ends with a learned potential, and not DFT (104 atoms): 28 s on one shared H100.", "rev-vdW-DF2 force constants of an adsorbate by finite differences in our DFT code, 2 runs (104 atoms): 601 to 800 s each on 16 vCPUs (AMD EPYC, Intel Xeon)."]}